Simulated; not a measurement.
{"formula": "ScZr4Pd5", "space_group": "P4/mmm", "property": "optical response and colour of a metal", "method": {"name": "r²SCAN", "program": "dft", "known_error": "In our tests on 21 metals, its reflectance near 633 nm missed the measured one by 4 percentage points in the median, but by 19 to 28 in copper, TiN and AuAl₂, and in an earlier test by 38 in VN."}, "notes": ["The spectrum is that of independent particles, without local fields or spin–orbit coupling. The free electrons' damping isn't calculated, but taken as 0.1 eV. The transitions between bands are smeared by 0.1 eV, and their lifetimes, which would smooth peaks and dips, are left out.", "A reflectance is a flat surface's at normal incidence, and the colour is that of its mirror reflection in daylight. They and ε are means over polarisations. The film is free-standing and has that mean ε, and the sunlight is AM1.5G. The sphere is far smaller than the wavelength, and a value for a range is a mean over photon energy. The dip is the lowest clear local minimum from 390 to 750 nm, and its place is only rough.", "These are the figures of the magnetic order that is given, and can change much with that order. The plasma energy and colour can be far off if the moments are false.", "The lowest plasmon is taken as the first energy at which ε₁ rises through zero with an ε₂ under 2, or under 5 if that zero is sharp. The strongest peak of energy loss can lie far higher. Over 8 eV ε₁ often grazes zero, so the plasmon can be many eV wide, and another zero could have counted. Its energy hasn't been tested against measurement."], "caution": "The crystal's structure or ground state is in some doubt; see the notes after the results.", "structure": {"cell": {"a": 3.253, "c": 17.407}, "sites": [["Sc", "1a", 0, 0, 0], ["Zr", "2g", 0, 0, 0.1972], ["Zr", "2g", 0, 0, 0.3992], ["Pd", "1d", 0.5, 0.5, 0.5], ["Pd", "2h", 0.5, 0.5, 0.0946], ["Pd", "2h", 0.5, 0.5, 0.2998]], "relaxed_in": "r²SCAN", "starting_structure": "a calculated one from the Alexandria database"}, "values": {"unscreened_plasma_energy_of_free_electrons_eV": 5.22, "least_unscreened_plasma_energy_over_polarisations_eV": 4.31, "polarisation_of_plasmon_and_onset": "across c", "lowest_plasmon_eV": 11.31, "interband_onset_eV": null, "reflectance_percent": {"450 nm": 28, "550 nm": 55, "633 nm": 71, "650 nm": 73}, "permittivity_at_633_nm": {"ε1": -9.5, "ε2": 7.3}, "dip_in_reflectance": {"wavelength_nm": 420, "reflectance_percent": 25}, "interband_ε2": {"0.5 eV": 76, "0.75 eV": 45, "1 eV": 26, "1.25 eV": 19, "1.5 eV": 14, "2 eV": 6.6, "3 eV": 5.2, "5 eV": 12}, "plasmonic_quality_−ε1/ε2_at_633_nm": 1.3, "colour_CIELAB": {"L*": 79, "a*": 8, "b*": 32, "C*": 33}, "sunlight_absorbed_by_an_opaque_piece_percent": 34, "daylight_through_a_10_nm_film_percent": 55, "width_of_hyperbolic_range_eV": 0.0, "absorption_of_a_small_sphere_in_water_um2_per_um3": {"400 to 700 nm": 30, "700 to 1350 nm": 4.1}, "mean_interband_ε2_from_800_to_2500_nm": 32}, "ground_state": {"method": "r²SCAN", "program": "dft", "energy_above_hull_meV_per_atom": 83, "magnetic_order": "antiferromagnetic", "kind_of_order_is_decided_in_this_method": false}, "notes_on_the_results": {"notes": ["The free electrons' plasma energy is 5.22 eV (5.6 across c and 4.3 along c). The plasmon is given for light polarised across c, where the crystal conducts best. That polarisation's ε₁ first rises through zero at 2.61 eV, but with an ε₂ of 5.6 that is too damped to count as a plasmon. The lowest zero that is sharp, or has little loss, is the plasmon at 11.31 eV. By axis, the lowest plasmons are: none under 8 eV (a zero at 2.61 eV is too damped) across c and 2.44 eV along c.", "Up to 8 eV, the mean ε₂ of the transitions between bands has a local peak of 14 at 4.7 eV. For light polarised across c, the ε₂ of the transitions between bands is already over 1 at 0.3 eV, the lowest energy that is looked at, so no onset is given. A clear window, in which it stays under 1 just above the plasmon, is looked for only where the plasmon lies under 5 eV.", "At 633 nm, depending on the polarisation, it reflects 69% across c and 75% along c, a contrast of 6 points.", "Between 0.5 and 5 eV, a small sphere of it in water absorbs with its most prominent peak at 2.28 eV, where its cross-section for each volume is 52 μm² per μm³ and ε is −2.7 + 3.1i for the polarisation that absorbs most. The sphere's plasmon needs ε₁ near −3.5 and a small ε₂.", "From 4.65 eV to 4.92 eV, ε₁ is negative for one polarisation and positive for another, and that is the widest of several such stretches. But to count as hyperbolic it has to be larger in size than ε₂ in both, and no such range is 0.05 eV wide. Within that stretch it comes nearest at 4.83 eV, where ε is −1.7 + 12i across c and 2.1 + 16i along c.", "The remaining notes are on the crystal's structure and ground state.", "The magnetic order is undecided, since the lowest states are too close to rank with confidence. DFT often gives a metal weak moments that the real one lacks, so this one's may not be real."]}, "run_times": {"this_property": ["r²SCAN single point with independent-particle optics (10 atoms, 484 k-points, 242-point k-mesh for the optics, 182 bands, k·p interpolation between the k-points, spin-polarised): 2.5 min on 16 vCPUs (AMD EPYC)."]}}